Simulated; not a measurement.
{"formula": "LaMg8Cu4", "space_group": "I4/mmm", "property": "orbital make-up of the electronic states", "method": {"name": "r²SCAN, with Löwdin's projections of the states", "program": "our DFT code", "known_error": "In our tests on 61 crystals, our DFT code and VASP agreed within 0.05 eV on a centre and 1 point on a share nine times in ten, but another choice of orbitals often changes a share by 10 to 60% of itself, and typically moves a centre by 0.1 eV, or by 0.3 for an early metal's d and 0.7 for a metal's p."}, "notes": ["Our DFT code projects the states on free atoms' orbitals, made orthogonal by Löwdin's method, and our own script averages over energy, so counts and shares are approximate.", "A shell's centre is the mean energy of the middle 80% of its filled states, over all its element's atoms, and its marks are the means around their 10% and 90% points. Its count includes its share of the bonds, so a formally empty shell has one too.", "Energies are from the Fermi level, and states are counted down to −12 eV, or −17 for La 5d. A shell may have gaps between its marks, so its centre is a mean and needn't be a level. Weight in a distant band can pull a mark far out, and the centre too.", "Densities of states are of both spins, and are converged to about 5%, except beside narrow peaks and in dips. Those at the Fermi level are averaged over about 0.1 eV, so beside a steep edge they take in its tail.", "The d shell of La is wide enough to take in part of the neighbours' states, so its weight in the filled states and at the Fermi level can be too high.", "The f shell of La is empty in the free atom, so its count is mixed in from other states, and its weight in the filled states and at the Fermi level depends much on the projection."], "caution": "Some of these results are doubtful; see the notes after them.", "structure": {"cell": {"a": 9.622, "c": 5.329}, "sites": [["La", "2a", 0, 0, 0], ["Mg", "8i", 0.345, 0, 0], ["Mg", "8j", 0.2808, 0.5, 0], ["Cu", "8f", 0.25, 0.25, 0.25]], "relaxed_in": "r²SCAN", "starting_structure": "a calculated one from the Alexandria database"}, "values": {"filled_shells": {"La 5d": {"electrons_per_atom": 3.3, "centre_eV": -1.39, "lower_mark_eV": -4.0, "upper_mark_eV": -0.2}, "La 4f": {"electrons_per_atom": 0.1, "centre_eV": -1.27, "lower_mark_eV": -3.4, "upper_mark_eV": -0.1}, "Cu 3d": {"electrons_per_atom": 9.8, "centre_eV": -2.97, "lower_mark_eV": -3.5, "upper_mark_eV": -2.3}}, "states_at_the_fermi_level_per_eV_per_atom": 0.55, "mean_states_per_eV_per_atom_in_ranges_from_the_fermi_level": {"−1.5 to 0 eV": 0.46, "−0.3 to 0 eV": 0.52, "0 to 0.3 eV": 0.5, "0 to 1.5 eV": 0.36}, "shares_at_the_fermi_level_percent": {"La 5d": 29, "Cu 3d": 6, "La 4f": 2, "the rest": 64}, "states_at_the_fermi_level_per_eV_per_atom_of_its_element": {"La 5d": 2.08, "La 4f": 0.12, "Cu 3d": 0.1}}, "ground_state": {"method": "r²SCAN", "program": "our DFT code", "energy_above_hull_meV_per_atom": 35, "magnetic_order": "none"}, "notes_on_the_results": {"notes": ["Within 1.5 eV of the Fermi level the density of states, per eV and atom and averaged over about 0.1 eV, is highest (0.56) at +0.05 eV. Within 1.5 eV of the Fermi level it is lowest (0.28) at +1.20 eV.", "The rest of the states lies in shells that aren't named, such as most elements' outer s, or in no orbital, as between the atoms. At the Fermi level it is so large that the named shells are a poor description. Most metals' empty p shells aren't projected on, so their neighbours' counts and shares take in part of that weight."]}, "run_times": {"this_property": ["Our DFT code, r²SCAN single point with density of states (13 atoms, 8×8×8 k-mesh, 14×14×14 k-mesh for the density of states): 37 s on 16 vCPUs (AMD EPYC)."]}}